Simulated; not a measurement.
{"formula": "Cr3Mn2Ga2", "space_group": "R-3m", "property": "plasma frequency and Fermi velocity", "method": {"name": "r²SCAN", "program": "The DFT code and BoltzTraP2 26.3.1", "known_error": "In our tests on 28 metals, its plasma frequencies missed the measured ones by 13% in the median and were mostly too high, most of all in the magnets Fe and FeSn, at 1.7 and 2.6 times the measured."}, "notes": ["BoltzTraP2 interpolated the bands from 910 irreducible k-points. The sums over the Fermi surface are at 300 K, without spin–orbit coupling. The plasma frequency is Drude's, unscreened. All electrons are taken to have one mean free path λ, which isn't calculated. Correlations that make electrons heavier are left out.", "These are the figures of the magnetic order that is given, and can change much with that order.", "The remaining notes are on the crystal's structure and ground state.", "r²SCAN puts the magnetic metals Cr, Fe and Co too low in energy beside many of their compounds, so one that has been made can seem unstable, most of all where that element is among its competing phases.", "r²SCAN can give a metal moments that are too large, or that the real one lacks, and can choose the wrong order.", "r²SCAN's large moments on Cr made several metals' volumes over 5% too large in our tests."], "structure": {"cell": {"a": 4.302, "c": 18.549}, "sites": [["Cr", "3a", 0, 0, 0], ["Cr", "6c", 0, 0, 0.149], ["Mn", "6c", 0, 0, 0.2847], ["Ga", "6c", 0, 0, 0.4277]], "relaxed_in": "r²SCAN", "starting_structure": "a calculated one from the Alexandria database"}, "values": {"plasma_frequency_eV": 2.67, "rms_fermi_velocity_1e5_m_per_s": 3.2, "resistivity_times_mean_free_path_1e-16_ohm_m2": 23.8, "lowest_plasma_frequency_eV": 2.17, "highest_plasma_frequency_eV": 2.88, "resistivity_times_mean_free_path_along_best_axis_1e-16_ohm_m2": 20.1, "resistivity_times_mean_free_path_along_worst_axis_1e-16_ohm_m2": 37.7}, "ground_state": {"method": "r²SCAN", "program": "dft", "energy_above_hull_meV_per_atom": 44, "magnetic_order": "antiferromagnetic"}, "notes_on_the_results": {"notes": ["The plasma frequency is 2.88 eV in the ab plane and 2.17 along c, with a root mean square of 2.67. On their own k-mesh, these sums have 0.38 states per eV and atom at the Fermi level.", "The resistivity times λ is 20.1 × 10⁻¹⁶ Ω m² in the ab plane and 37.7 along c, with a harmonic mean of 23.8."]}, "run_times": {"this_property": ["r²SCAN single point with band energies, 8 runs (14 atoms, 578 k-points, spin-polarised): from 19 s (bands at 49 k-points) to 84 s (bands at 320 k-points) on 16 vCPUs, summing to 6.2 min.", "BoltzTraP2, band interpolation and Boltzmann transport, 4 runs (14 atoms, 14 bands): from 4 s (49 irreducible k-points) to 9 s (910 irreducible k-points) on 4 vCPUs (Intel Xeon), summing to 25 s.", "Together these used 1.7 vCPU-hours."]}}